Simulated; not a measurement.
{"material": "amorphous SiO₂/largely crystalline HfO₂ with an oxide layer of 50% Ge and 50% In", "family": "dipole layers between amorphous silica and largely crystalline hafnia", "design": {"dopant": "In", "codopant": "Ge", "share": 50}, "added_cations_1e14_per_cm2": {"Ge": 3.63, "In": 3.63}, "method": "Learned potentials made this structure. NEP89 quenched the two films, and PET-MAD relaxed them, and then, with every mass set to 25 u, melted the middle of the stack at 5000 K, held it at 3200 K for 4.5 ps, cooled it to 1400 K in 9 ps and then to 100 K, and relaxed it. r²SCAN at 500 eV (PAW, Γ point, dipole correction) then relaxed it for up to 12 steps, towards 0.12 eV/Å. Atoms tagged 0 stayed where the potentials put them, and those tagged 2 moved as one body. The undoped stacks' and crystalline oxides' values were calculated beforehand in the DFT code, with the same PAW files. A threshold shift is the vacuum step of a blank, which is the same stack with a layer of HfO₂, less this stack's.", "check_against_measurements": "This method missed its check: for six elements, differences between mean shifts were 0.32 V off, where 0.25 was allowed and predicting no change gives 0.44. That supports a large change's direction, and not its size. The other quantities are unchecked. No measured shift was compared for Ge. No measured shift was compared for In.", "limits": "There is no silicon channel, gate metal or fixed charge, and the layer was put at the interface by hand. The potentials have no explicit long-range electrostatics. PET-MAD's energies favour large dipoles more than r²SCAN's do, so it probably exaggerates differences between layers. The slab's free faces can set its gap. The melt's height is fixed by an assumed volume for each oxide, which the added thickness mostly repeats.", "note": "This is one small glass. Its step scatters from glass to glass by 0.6 to 1.2 V, depending on the layer, so only the mean of many is a prediction. A state's shares are as the DFT code divides it among the atoms, and another division would give other shares.", "zero_of_the_shifts": "The blank only adds HfO₂ to HfO₂, which should shift nothing, yet its vacuum step lies 0.26 ± 0.05 V from that of the stack with no layer, for an unknown cause. So the zero of these shifts is unsure by about that much, and those from the blank were mostly more negative than the measured ones. This layer's mean shift is negative from the blank and positive from the stack with no layer, so the calculation doesn't show which way it moves a threshold.", "threshold_shift_of_all_cells_V": {"mean": -0.031, "standard_error": 0.067, "cells": 126, "mean_from_the_stack_with_no_layer": 0.234}, "r2SCAN": {"vacuum_step_hafnia_less_silica_eV": -1.312, "slab_gap_eV": 3.264, "highest_filled_state_shares": {"O": 0.9, "Si": 0.01, "Hf": 0.07, "In": 0.02, "Ge": 0.0}, "lowest_empty_state_shares": {"O": 0.55, "Si": 0.02, "Hf": 0.05, "In": 0.23, "Ge": 0.15}, "threshold_shift_V": -0.615, "largest_force_left_eV_per_angstrom": 0.089, "dopants": {"Ge": {"effective_coordination_number": 4.1, "oxygen_bond_angstrom": 1.782, "share_of_its_oxygens_on_Si": 0.21, "share_of_its_oxygens_on_Hf": 0.29}, "In": {"effective_coordination_number": 5.06, "oxygen_bond_angstrom": 2.144, "share_of_its_oxygens_on_Si": 0.17, "share_of_its_oxygens_on_Hf": 0.56}}, "Si_O_Si_bridges": 45, "oxygens_on_one_Si": 6, "O_O_bonds": 0}, "structure_from_the_learned_potentials": {"cell_angstrom": [10.5, 10.5, 29.0], "elements": "O O O O Si O O Si Si Si O O Si O O O O Si Si O O O O O Si Si O Si O O O O O Si Si Si O Si Si Si Si O O O O O O Si O O O O O O O O O O Si Si Si O O Si O O Si O O O Si O O O O O Hf O O Hf O O O O Hf O O O O O O O Hf O Hf O Hf O O Hf O O Hf Hf Hf Hf O Hf Hf O O Hf O O Hf O O O O O O Hf Hf O Hf O O O O O Hf Hf Hf O O Hf O Hf O O Hf O O O In Ge O O O Ge O O O Ge O O O O In O Ge O O O In In", "tags": "1011010000011000100100010110010101111111100011011001010111101110100100012111122221221221111122111222111211122112121221212111211212122222122112221111111111111111111111", "positions_angstrom": [[2.809, 8.065, 8.984], [8.428, 9.501, 7.382], [1.148, 2.694, 9.616], [0.172, 9.395, 18.11], [6.46, 1.243, 5.906], [7.011, 6.291, 11.147], [7.334, 5.438, 5.623], [0.918, 10.482, 6.42], [5.293, 10.36, 8.15], [8.407, 6.592, 6.081], [3.147, 2.494, 5.989], [9.563, 6.118, 10.717], [8.309, 7.185, 10.815], [2.041, 4.934, 5.959], [6.105, 4.55, 7.872], [6.341, 0.931, 7.498], [5.293, 10.408, 9.781], [0.314, 2.493, 8.232], [7.405, 8.448, 8.078], [2.142, 10.426, 10.124], [0.814, 1.424, 7.142], [8.409, 8.034, 5.25], [5.873, 8.886, 7.689], [4.819, 5.438, 9.946], [0.693, 5.272, 6.827], [6.319, 0.317, 10.967], [6.573, 9.72, 12.138], [3.574, 0.929, 6.034], [9.287, 2.164, 8.626], [5.039, 2.859, 9.863], [3.861, 0.274, 7.51], [3.632, 0.131, 12.588], [2.281, 0.068, 5.522], [1.646, 9.258, 9.12], [1.276, 8.158, 13.36], [0.456, 5.763, 11.537], [5.088, 8.738, 14.543], [1.617, 6.984, 9.346], [8.543, 2.07, 10.072], [5.492, 5.834, 11.382], [2.232, 0.152, 11.795], [7.872, 6.982, 7.573], [10.147, 10.115, 5.471], [5.003, 0.852, 5.236], [4.756, 6.917, 12.326], [0.569, 8.198, 9.786], [0.218, 3.897, 7.491], [6.032, 3.062, 11.156], [1.585, 1.638, 11.991], [9.927, 5.966, 6.056], [1.153, 6.205, 8.054], [4.492, 6.087, 14.769], [7.592, 0.254, 5.245], [0.427, 8.695, 14.662], [3.555, 4.084, 7.999], [7.491, 3.268, 10.461], [2.771, 7.836, 13.824], [5.58, 4.312, 12.107], [0.672, 2.689, 11.194], [6.264, 4.364, 6.241], [4.331, 7.408, 13.874], [7.722, 0.672, 10.215], [1.768, 5.986, 10.585], [4.898, 4.13, 8.913], [9.664, 2.12, 11.208], [6.743, 2.852, 5.791], [3.355, 4.049, 6.374], [0.587, 4.174, 11.87], [0.94, 9.397, 7.624], [4.732, 4.597, 5.685], [8.635, 9.6, 5.773], [7.791, 8.253, 9.668], [4.498, 9.462, 21.949], [8.156, 9.344, 17.908], [0.52, 7.741, 20.006], [0.553, 4.179, 19.795], [6.832, 5.88, 19.679], [7.267, 0.716, 23.709], [1.969, 9.46, 21.743], [0.727, 2.462, 23.331], [7.266, 7.718, 23.72], [6.334, 4.175, 16.44], [7.266, 4.211, 23.715], [4.823, 4.216, 23.757], [1.574, 2.464, 19.703], [4.823, 7.71, 23.76], [4.502, 2.464, 21.944], [8.33, 7.754, 20.113], [8.34, 0.708, 19.933], [8.283, 4.111, 19.901], [8.175, 9.207, 14.657], [5.764, 0.631, 19.689], [5.972, 2.463, 23.338], [9.745, 9.462, 21.952], [4.217, 4.331, 18.323], [2.963, 6.087, 18.202], [6.924, 2.388, 19.535], [4.825, 0.715, 23.76], [7.218, 5.971, 21.76], [5.97, 9.462, 23.341], [2.926, 2.278, 18.277], [3.07, 0.607, 20.094], [2.11, 2.342, 16.292], [0.721, 5.963, 23.334], [9.593, 0.664, 18.107], [1.61, 9.476, 19.665], [0.482, 0.757, 19.711], [3.384, 7.713, 22.229], [5.966, 5.964, 23.341], [0.187, 6.117, 18.116], [7.896, 2.077, 17.679], [8.631, 7.714, 22.242], [9.014, 4.532, 16.22], [7.216, 9.464, 21.756], [4.246, 7.67, 18.593], [4.501, 5.965, 21.941], [10.079, 4.216, 23.762], [10.067, 0.632, 16.033], [2.02, 7.716, 23.707], [5.411, 6.013, 18.169], [9.747, 5.966, 21.948], [1.592, 5.966, 19.648], [6.927, 9.44, 19.588], [2.484, 2.822, 14.457], [3.387, 4.214, 22.226], [7.137, 6.925, 15.642], [5.782, 4.089, 19.753], [1.973, 2.465, 21.743], [3.045, 7.725, 20.18], [2.02, 4.21, 23.7], [4.165, 0.555, 18.301], [3.388, 0.713, 22.226], [8.634, 4.215, 22.24], [10.08, 0.714, 23.76], [9.749, 2.466, 21.948], [0.725, 9.46, 23.333], [2.982, 9.332, 18.195], [8.637, 0.714, 22.238], [2.02, 0.711, 23.697], [3.082, 4.237, 20.046], [9.589, 7.724, 18.535], [1.97, 5.969, 21.747], [10.078, 7.711, 23.764], [7.222, 2.469, 21.754], [9.654, 4.232, 18.158], [8.128, 9.46, 12.87], [8.037, 6.183, 18.08], [0.368, 2.426, 17.748], [9.39, 0.178, 13.129], [7.571, 5.475, 16.413], [5.39, 2.479, 14.786], [1.308, 9.408, 12.329], [3.384, 0.79, 16.261], [6.382, 2.291, 16.363], [3.25, 3.982, 16.585], [5.929, 1.629, 11.874], [5.791, 7.731, 19.964], [5.366, 2.342, 17.877], [6.657, 8.894, 16.113], [6.302, 0.518, 15.906], [9.814, 10.042, 14.754], [5.481, 9.241, 17.903], [0.624, 6.764, 12.803], [8.761, 8.068, 12.1], [4.114, 4.128, 14.648], [4.523, 0.479, 14.442]]}, "structure_after_r2SCAN": {"cell_angstrom": [10.5, 10.5, 29.0], "elements": "O O O O Si O O Si Si Si O O Si O O O O Si Si O O O O O Si Si O Si O O O O O Si Si Si O Si Si Si Si O O O O O O Si O O O O O O O O O O Si Si Si O O Si O O Si O O O Si O O O O O Hf O O Hf O O O O Hf O O O O O O O Hf O Hf O Hf O O Hf O O Hf Hf Hf Hf O Hf Hf O O Hf O O Hf O O O O O O Hf Hf O Hf O O O O O Hf Hf Hf O O Hf O Hf O O Hf O O O In Ge O O O Ge O O O Ge O O O O In O Ge O O O In In", "tags": "1011010000011000100100010110010101111111100011011001010111101110100100012111122221221221111122111222111211122112121221212111211212122222122112221111111111111111111111", "positions_angstrom": [[2.818, 8.0, 8.99], [8.428, 9.501, 7.382], [1.17, 2.655, 9.594], [-0.393, 8.79, 17.978], [6.46, 1.243, 5.906], [6.98, 6.159, 11.03], [7.334, 5.438, 5.623], [0.918, 10.482, 6.42], [5.293, 10.36, 8.15], [8.407, 6.592, 6.081], [3.147, 2.494, 5.989], [9.523, 6.0, 10.572], [8.271, 7.062, 10.733], [2.041, 4.934, 5.959], [6.105, 4.55, 7.872], [6.341, 0.931, 7.498], [5.258, 10.354, 9.77], [0.314, 2.493, 8.232], [7.405, 8.448, 8.078], [2.101, 10.356, 10.062], [0.814, 1.424, 7.142], [8.409, 8.034, 5.25], [5.873, 8.886, 7.689], [4.74, 5.376, 9.963], [0.693, 5.272, 6.827], [6.299, 0.194, 10.956], [6.448, 9.55, 12.108], [3.574, 0.929, 6.034], [9.287, 2.164, 8.626], [5.114, 2.813, 9.79], [3.861, 0.274, 7.51], [3.586, -0.157, 12.454], [2.281, 0.068, 5.522], [1.635, 9.174, 9.086], [1.142, 7.996, 13.215], [0.374, 5.612, 11.436], [4.838, 8.237, 14.569], [1.637, 6.916, 9.366], [8.574, 1.907, 10.068], [5.5, 5.666, 11.371], [2.174, 0.003, 11.718], [7.872, 6.982, 7.573], [10.147, 10.115, 5.471], [5.003, 0.852, 5.236], [4.756, 6.681, 12.35], [0.575, 8.123, 9.779], [0.218, 3.897, 7.491], [6.08, 2.931, 11.111], [1.68, 1.546, 11.912], [9.927, 5.966, 6.056], [1.153, 6.205, 8.054], [3.929, 5.556, 14.592], [7.592, 0.254, 5.245], [0.342, 8.445, 14.568], [3.555, 4.084, 7.999], [7.571, 3.117, 10.499], [2.641, 7.632, 13.587], [5.64, 4.164, 12.058], [0.686, 2.548, 11.158], [6.264, 4.364, 6.241], [4.089, 6.961, 13.822], [7.716, 0.526, 10.204], [1.738, 5.866, 10.564], [4.898, 4.13, 8.913], [9.736, 1.848, 11.166], [6.743, 2.852, 5.791], [3.355, 4.049, 6.374], [0.5, 4.035, 11.81], [0.94, 9.397, 7.624], [4.732, 4.597, 5.685], [8.635, 9.6, 5.773], [7.777, 8.212, 9.662], [3.868, 8.788, 21.811], [7.616, 8.738, 17.791], [-0.07, 7.109, 19.874], [-0.044, 3.591, 19.726], [6.25, 5.242, 19.532], [6.637, 0.042, 23.571], [1.34, 8.786, 21.605], [0.097, 1.788, 23.193], [6.637, 7.044, 23.582], [5.867, 3.619, 16.387], [6.637, 3.537, 23.577], [4.194, 3.542, 23.619], [0.988, 1.869, 19.573], [4.194, 7.036, 23.622], [3.873, 1.79, 21.806], [7.729, 7.097, 19.966], [7.762, 0.049, 19.825], [7.683, 3.489, 19.792], [8.035, 8.822, 14.663], [5.187, -0.008, 19.554], [5.342, 1.789, 23.2], [9.116, 8.788, 21.814], [3.643, 3.71, 18.192], [2.394, 5.445, 18.073], [6.326, 1.757, 19.419], [4.195, 0.041, 23.622], [6.588, 5.297, 21.622], [5.341, 8.788, 23.203], [2.289, 1.53, 18.111], [2.503, -0.072, 19.964], [1.482, 1.578, 16.151], [0.092, 5.289, 23.196], [9.073, 0.083, 18.102], [1.058, 8.835, 19.524], [-0.086, 0.108, 19.653], [2.754, 7.038, 22.09], [5.337, 5.289, 23.203], [-0.382, 5.495, 17.974], [7.382, 1.502, 17.609], [8.001, 7.04, 22.104], [8.537, 3.933, 16.065], [6.587, 8.79, 21.618], [3.68, 7.039, 18.431], [3.871, 5.291, 21.803], [9.45, 3.542, 23.624], [10.031, 0.259, 16.013], [1.39, 7.042, 23.569], [4.84, 5.378, 18.035], [9.117, 5.292, 21.81], [1.006, 5.338, 19.508], [6.33, 8.794, 19.46], [1.831, 2.282, 14.418], [2.757, 3.54, 22.088], [6.745, 6.373, 15.454], [5.192, 3.451, 19.631], [1.344, 1.791, 21.605], [2.455, 7.08, 20.022], [1.391, 3.536, 23.562], [3.599, -0.09, 18.156], [2.759, 0.039, 22.088], [8.005, 3.541, 22.102], [9.45, 0.04, 23.622], [9.12, 1.792, 21.81], [0.096, 8.786, 23.195], [2.419, 8.696, 18.035], [8.008, 0.04, 22.1], [1.39, 0.037, 23.559], [2.48, 3.54, 19.89], [9.033, 7.099, 18.413], [1.341, 5.295, 21.609], [9.448, 7.037, 23.626], [6.593, 1.794, 21.616], [9.046, 3.622, 18.056], [7.956, 9.203, 12.88], [7.476, 5.564, 17.934], [-0.269, 1.857, 17.81], [9.163, -0.042, 13.181], [7.111, 4.898, 16.232], [4.845, 1.983, 14.734], [1.166, 9.326, 12.272], [2.914, 0.149, 16.079], [5.886, 1.772, 16.259], [2.674, 3.3, 16.514], [5.918, 1.51, 11.835], [5.187, 7.097, 19.821], [4.815, 1.718, 17.74], [6.364, 8.368, 16.03], [5.97, 0.023, 15.75], [9.664, 9.704, 14.717], [4.956, 8.619, 17.747], [0.466, 6.612, 12.695], [8.671, 7.875, 12.078], [3.48, 3.579, 14.62], [4.231, -0.078, 14.394]]}, "run_times": ["melt and quench of 2 cells with the learned potential PET-MAD, 64 runs (166 atoms): 2,093 to 8,731 s each on 4 vCPUs (AMD EPYC, Intel Xeon).", "r²SCAN relaxation, 128 runs (166 atoms): 123 to 1,197 s each on 16 vCPUs (AMD EPYC, Intel Xeon).", "HSE06 single point, 4 runs (166 atoms): 577 to 977 s each on 16 vCPUs (AMD EPYC, Intel Xeon)."]}